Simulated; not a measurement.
{"formula": "La2ScHfP4", "space_group": "P2/m", "property": "relaxed structure and formation energy", "method": {"name": "r²SCAN", "program": "dft", "known_error": "On compounds other than oxides and halides in our tests, it missed measured formation enthalpies by 0.06 eV per atom and volumes by 1.6% on average. Its competing phases and elements may have used any of our builds. Put on one zero, their energies agreed within 0.13 meV per atom in nine of ten, but about one magnetic run in fifty ended in another state."}, "notes": ["A learned potential took the relaxation's first steps, and DFT finished it. No distortion of lower symmetry was looked for, except any that an order of spins or orbitals brings, so the crystal may be unstable against one.", "The values with spin–orbit coupling rest on a further run, with no atom moved. All the others leave it out.", "The hull is built from a list of measured and predicted phases of these elements, in the same method. Most of those were relaxed by a learned potential and then loosely by DFT, which in a few left the potential's cell as it was.", "In our tests the cohesive energies of 22 transition metals missed by 0.4 eV per atom on average, and a compound carries its elements' errors in proportion.", "The states at the Fermi level are averaged over about 0.1 eV.", "A label such as La1 counts that element's sites, in the structure's order.", "Our list of phases has no other structure of this formula, so none was compared."], "values": {"formation_energy_eV_per_atom": -1.664, "energy_above_hull_meV_per_atom": 39, "cohesive_energy_eV_per_atom": 5.64, "band_gap_eV": 0.0, "states_at_fermi_level_per_eV_per_atom": 0.22, "unenhanced_sommerfeld_coefficient_mJ_per_K2_per_mol_of_atoms": 0.52, "density_g_per_cm3": 5.76, "volume_Å3_per_atom": 22.52, "magnetic_order": "none", "formation_energy_with_spin_orbit_eV_per_atom": -1.663, "band_gap_with_spin_orbit_eV": 0.0, "states_at_fermi_level_with_spin_orbit_per_eV_per_atom": 0.22, "dimensions_of_bonding": 3, "is_polar": false, "nearest_neighbours_Å": {"Hf–P": 2.68, "Sc–P": 2.72, "La–P": 2.94}, "neighbours": {"La1": "6 P at 2.97 Å and 6 La (2 at 3.97 and 4 at 3.98 Å) [LaP₆ octahedron, angles 84 to 96°]", "La2": "6 P (2 at 2.94 and 4 at 2.95 Å) and 6 La (2 at 3.97 and 4 at 3.98 Å) [LaP₆ octahedron, angles 84 to 96°]", "Sc": "6 P at 2.72 Å [ScP₆ octahedron, angles 85 to 95°]", "Hf": "6 P (2 at 2.68 and 4 at 2.69 Å) [HfP₆ octahedron, angles 85 to 95°]", "P1": "1 Hf at 2.68 Å, 2 Sc at 2.72 Å and 3 La (2 at 2.95 and 1 at 2.97 Å)", "P2": "2 Hf at 2.69 Å, 1 Sc at 2.72 Å and 3 La (1 at 2.94 and 2 at 2.97 Å)"}, "shortest_distances_of_other_pairs_Å": {"Sc–Sc": 3.97, "Hf–Hf": 3.97, "Sc–Hf": 3.98}, "lowest_mixture_of_other_formulas": [{"formula": "LaP", "space_group": "Fm-3m", "share_of_atoms": 0.5, "formation_energy_eV_per_atom": -1.823, "structure_is_from": "the Materials Project"}, {"formula": "Sc2HfP3", "space_group": "C2/m", "share_of_atoms": 0.375, "formation_energy_eV_per_atom": -1.633, "structure_is_from": "Alexandria"}, {"formula": "HfP", "space_group": "P6_3/mmc", "share_of_atoms": 0.125, "formation_energy_eV_per_atom": -1.437, "structure_is_from": "the Materials Project"}], "energy_above_that_mixture_meV_per_atom": 39}, "structure": {"cell": {"a": 6.887, "b": 3.973, "c": 6.972, "beta": 109.18}, "sites": [["La", "1a", 0, 0, 0], ["La", "1e", 0.5, 0.5, 0], ["Sc", "1f", 0, 0.5, 0.5], ["Hf", "1g", 0.5, 0, 0.5], ["P", "2m", 0.2427, 0, 0.7173], ["P", "2n", 0.2643, 0.5, 0.2837]], "relaxed_in": "r²SCAN", "before_relaxation": {"source": "a calculated one from the Alexandria database", "space_group": "P2/m", "cell": {"a": 6.877, "b": 3.969, "c": 6.951, "beta": 109.18}, "sites": [["La", "1a", 0, 0, 0], ["La", "1e", 0.5, 0.5, 0], ["Sc", "1f", 0, 0.5, 0.5], ["Hf", "1g", 0.5, 0, 0.5], ["P", "2m", 0.2427, 0, 0.718], ["P", "2n", 0.2637, 0.5, 0.2829]]}}, "notes_on_the_results": {"notes": ["Through its 6 P, La1 shares edges with 6 La, 4 Sc and 2 Hf, and corners with 6 Hf. Through its 6 P, La2 shares edges with 6 La, 2 Sc and 4 Hf, and corners with 6 Sc. Through its 6 P, Sc shares edges with 6 La, 2 Sc and 4 Hf, and corners with 6 La. Through its 6 P, Hf shares edges with 6 La, 4 Sc and 2 Hf, and corners with 6 La.", "The formation energy is relative to double hcp La, hcp Sc (ferromagnetic in r²SCAN, unlike the real metal; the moments lower that metal by about 40 meV per Sc atom), hcp Hf and black P (measured enthalpies usually start from red P or else from white P, which lies higher).", "No lower state came from starting with parallel spins."]}, "run_times": {"relaxation_and_ground_state": ["The learned potential PET-MAD, first guess at the structure, which DFT may not use (8 atoms): 12 s on 4 vCPUs (AMD EPYC).", "r²SCAN single point, 4 runs (8 atoms): from 12 s (200 k-points, light settings) to 21 s (200 k-points, spin-polarised, light settings) on 4 vCPUs (AMD EPYC), summing to 62 s.", "r²SCAN single point (8 atoms, 480 k-points): 10 s on 16 vCPUs (AMD EPYC).", "r²SCAN relaxation, 2 runs (8 atoms): 15 s (240 k-points, 5 steps) and 18 s (480 k-points, 4 steps) on 16 vCPUs (AMD EPYC).", "r²SCAN single point with band energies (8 atoms, 250 k-points, bands at 354 k-points): 13 s on 16 vCPUs (AMD EPYC).", "r²SCAN single point with density of states (8 atoms, 120 k-points, 960-point k-mesh for the density of states): 10 s on 16 vCPUs (AMD EPYC).", "r²SCAN+SOC single point with density of states (8 atoms, 120 k-points, 960-point k-mesh for the density of states): 36 s on 16 vCPUs (AMD EPYC).", "Together these used 32 vCPU-minutes."]}}